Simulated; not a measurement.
{"series": "Permittivity and gap: rutile TiO₂ with 1 M for Ti in 8 formula units, as a (101) film clamped to the lattice of RuO₂", "what_changes": "M", "about": "These values are gathered from the members' own records, and the series may have further members that aren't given here. A pair of members is compared in the methods that have both. The methods disagree on it if two put it in opposite orders, each by more than any stated margin, and it's otherwise too close to tell if one is within that margin. Signs are counted likewise. A percentage is null where the mean size is within the margin. Agreement between methods doesn't show that they're right.", "quantities": [{"quantity": "1000 over the static permittivity normal to the film", "methods_and_checks": ["DFT in VASP at 0 K, in small ordered cells, from structures that the learned potential PET-MAD proposed. Each functional has its own relaxations. A ferroelectric cell's permittivity is that of one frozen domain. So a dopant or strain that makes it more polar can lower it here, and yet raise it at room temperature, by bringing the Curie point nearer. No such permittivity has a check against measurements. Of the checks against measurements that bear on such cells, r²SCAN+rVV10 passed 1 and missed 4, as the members' records say. It missed the check of changes with doping and alloying. A doped cell is one arrangement in one shape of cell, either of which can decide the sign of a change. Undoped rutile TiO₂ is much too soft here. Its permittivity in r²SCAN+rVV10 is about 270 along a and 440 along c, against a measured 90 and 167 at room temperature, and 115 and 251 at 4 K (Samara and Peercy). So it probably turns polar too readily with strain or dopants. In PBEsol even the stress-free crystal distorts, by its vibration at (½, ½, ¼), which the real one doesn't."]}, {"quantity": "1000 over the mean static permittivity", "methods_and_checks": ["DFT in VASP at 0 K, in small ordered cells, from structures that the learned potential PET-MAD proposed. Each functional has its own relaxations. A ferroelectric cell's permittivity is that of one frozen domain. So a dopant or strain that makes it more polar can lower it here, and yet raise it at room temperature, by bringing the Curie point nearer. No such permittivity has a check against measurements. Of the checks against measurements that bear on such cells, r²SCAN+rVV10 passed 1 and missed 4, as the members' records say. It missed the check of changes with doping and alloying. A doped cell is one arrangement in one shape of cell, either of which can decide the sign of a change. Undoped rutile TiO₂ is much too soft here. Its permittivity in r²SCAN+rVV10 is about 270 along a and 440 along c, against a measured 90 and 167 at room temperature, and 115 and 251 at 4 K (Samara and Peercy). So it probably turns polar too readily with strain or dopants. In PBEsol even the stress-free crystal distorts, by its vibration at (½, ½, ¼), which the real one doesn't."]}, {"quantity": "the permittivity between fields of ±1 MV/cm normal to the film", "methods_and_checks": ["DFT in VASP at 0 K, in small ordered cells, from structures that the learned potential PET-MAD proposed. Each functional has its own relaxations. Of the checks against measurements that bear on such cells, r²SCAN+rVV10 passed none and missed 1, as the members' records say. A doped cell is one arrangement in one shape of cell, either of which can decide the sign of a change."], "agreement": {"margin": 7.0, "all methods": {"on_each_pair's_order": {"agree": 10, "disagree": 0}}}}, {"quantity": "the gap, in eV", "methods_and_checks": ["DFT in VASP at 0 K, in small ordered cells, from structures that the learned potential PET-MAD proposed. Each functional has its own relaxations, but for the hybrids and any G₀W₀, which are on the r²SCAN+rVV10 structures. Of the checks against measurements that bear on such cells, HSE06 passed 1 and missed none, as the members' records say. A doped cell is one arrangement in one shape of cell, either of which can decide the sign of a change."]}]}